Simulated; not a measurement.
{"formula": "SrBi2O4", "space_group": "C2/m", "property": "point defect", "of": {"defect": "Sr on Bi's site", "site": ["Bi", "4i", 0.4248, 0, 0.7258]}, "method": {"name": "r²SCAN+rVV10 supercell at one k-point, searched from several starting structures in PBEsol, corrected for its size, and set against HSE06's band edges", "program": "VASP 6.6.1, with our DFT code for the band edges and the permittivity, and pydefect 0.10.1 for the correction", "known_error": "This sort of defect wasn't checked systematically, but donors' levels deeper than 0.1 eV were 0.4 eV from measured ones on average, and anion vacancies' 0.6 eV; formation energies were 0.5 eV off for Schottky and Frenkel pairs, nearly all in halides, and a like calculation of neutral oxygen vacancies was 0.8 eV off."}, "notes": ["This Sr has no valence electron left to give once the defect's charge is −1, so at +1 the further holes are on the host's atoms. Only the nearest neighbours are listed, so longer bonds may be left out. An element's sites are numbered in the order in which the structure lists them.", "The remaining notes are on the crystal's structure and ground state.", "Without spin–orbit coupling, a wide gap in r²SCAN+rVV10 of an oxide of Bi is typically within about 10% of the measured edge of absorption.", "With spin–orbit coupling a gap in r²SCAN+rVV10 is usually too narrow, so it needn't be nearer the real one than the gap without."], "caution": "Some of these results are doubtful; see the notes after them.", "values": {"stable_charges": null, "transition_levels": null, "formation_energy_with_fermi_level_at_valence_band_top_eV": null, "formation_energy_with_fermi_level_in_mid_gap_eV": null}, "structure": {"cell": {"a": 19.22, "b": 4.328, "c": 5.991, "beta": 93.55}, "sites": [["Sr", "4i", 0.2349, 0, 0.2605], ["Bi", "4i", 0.101, 0, 0.8121], ["Bi", "4i", 0.4248, 0, 0.7258], ["O", "4i", 0.0914, 0, 0.1713], ["O", "4i", 0.2056, 0, 0.8501], ["O", "4i", 0.3267, 0, 0.5764], ["O", "4i", 0.4057, 0, 0.0739]], "relaxed_in": "r²SCAN+rVV10", "starting_structure": "a calculated one from the Materials Project"}, "ground_state": {"method": "r²SCAN+rVV10", "program": "our DFT code", "energy_above_hull_meV_per_atom": 0, "magnetic_order": "none"}, "notes_on_the_results": {"notes": ["Charges from +3 to −1 were calculated, in a supercell of 56 atoms whose images lie 10.5 Å apart. There, at one mean-value k-point, away from Γ, VASP relaxed 41 defect structures with PBEsol, and then, with r²SCAN+rVV10, the best at each charge that the defect held. A relaxation stops, often at its first step in the second functional, once it is predicted to gain under 4 meV more in the first or 8 meV in the second, and that gain is counted. One that runs out of steps may have up to 50 meV left. The size correction (after Kumagai and Oba) uses a static permittivity of 9 to 26 by axis. Each of two sites of Bi had its own search through the charges. The numbers here are for the site Bi2, on which the defect costs least in PBEsol at a charge of −1.", "The band edges are HSE06's, by our DFT code, 3.7 eV apart. Aligned by the mean electrostatic potential, HSE06's valence-band top lies 0.52 eV below r²SCAN+rVV10's, and its conduction-band bottom 0.18 eV above r²SCAN+rVV10's, whose gap is 3.03 eV with the supercell's settings. These values leave out spin–orbit coupling, which narrows the ground state's gap by 0.17 eV. Unless it is said below, a deep level stays put while those edges move, so its depth changes by that edge's shift.", "The defect's levels aren't settled, since at a charge of +3 and +2 the whole cell rearranged. Started from the same rearrangement, the perfect supercell gains nothing that matters in PBEsol, so the rearrangement is the defect's own, and reaches too far for this cell.", "The study goes on without counting those runs of the defect, so none of the numbers below is settled. As the Fermi level rises through the gap, the defect's charge goes from +1 to 0, then −1. (+1/0) isn't settled: it comes out 0.97 eV above the valence-band top and 2.76 eV below the conduction-band bottom, but would move towards the trapped hole's level by as much as that one is too deep. The crossing (+1/−1) doesn't depend on that, and lies 1.21 eV above the valence-band top. (0/−1) lies 1.45 eV above the valence-band top and 2.28 eV below the conduction-band bottom: its hole traps itself on a pair of O that were 2.81 Å apart. That comes from the closed shell's own orbital, counted from the band edge, which avoids the self-interaction that spreads such a carrier. This level moves with that edge, so HSE06's shift is no part of its depth. A missing state could only deepen the acceptor level.", "At a charge of −1, it has 5 O at 2.37 to 2.76 Å, where Bi had 4 O at 2.04 to 2.28 Å, and lies 0.3 Å off the site, and one O atom has moved 0.8 Å off its site. At a charge of +1, it has 5 O at 2.38 to 2.68 Å, where Bi had 4 O at 2.04 to 2.28 Å, and lies 0.3 Å off the site, and one O atom has moved 1.2 Å off its site. At a charge of 0 the defect has the trapped hole. It is shared by two O, which close from 2.81 to 2.42 Å and hold 60% and 31% of its orbital.", "Formation energy, not settled: 1.22 eV with the Fermi level in mid-gap (0.66 eV at the valence-band top and −0.65 eV at the conduction-band bottom), under the conditions of growth that favour the defect most, with chemical potentials, counted from the elements at 0 K, of −5.16 eV for Sr and −1.88 eV for Bi, in equilibrium with O₂ gas at 1000 K and 1 bar and solid Sr₂Bi₂O₅ from the Materials Project. Under the conditions that favour it least, it costs 1.08 eV more. Where the energy is below zero, the defect would form until it had moved the Fermi level.", "At a charge of 0 the defect can capture an electron from the conduction-band bottom, which frees 2.28 eV. Its luminescence isn't settled, since its levels aren't, so these numbers are only for information. The atoms then move, by 5.8 amu^½ Å in mass-weighted distance, and give 1.22 eV to phonons, so the emission peaks at 1.06 eV. Of that relaxation, 0.31 eV is the correction for the cell's size, mostly for the ions' polarisation beyond it. The motion and its forces are only those within the cell. By the forces that set off that motion, the phonons' mean energy is 42 meV, and so the Huang–Rhys factor is 29. That makes the band 0.53 eV wide at half its height in the cold, and 0.65 eV at 300 K. The two states' parabolas cross 0.23 eV up, which is the classical barrier to capture without light. Any error in HSE06's gap passes into these energies.", "At a charge of +3 and +2 at least one starting structure didn't settle, or rearranged the whole cell, and is left out.", "The levels on the other site are only for information, and are from r²SCAN+rVV10's energies, counted from HSE06's valence-band top. On Bi1 it costs 0.16 eV more in mid-gap, and has (+3/+2) at 0.30 eV; (+2/+1) at 0.40 eV; (+1/−1) at 1.47 eV, though not all of that is settled.", "These further numbers aren't settled. States at a charge of +3 and +2 aren't counted, since the whole cell rearranged. If they are counted, then by r²SCAN+rVV10's own states, at +3, +2, +1, 0 and −1, without the trapped one, (+3/+1) lies 0.70 eV above the valence-band top, and the uncounted state at a charge of +2 misses being stable by 0.11 eV."]}, "run_times": {"this_property": ["Our DFT code, r²SCAN single point, 2 runs (14 atoms): 7 s (36 k-points) and 18 s (160 k-points) on 4 vCPUs (AMD EPYC).", "Our DFT code, r²SCAN single point with band energies (14 atoms, 36 k-points, bands at 94 k-points): 7 s on 16 vCPUs (AMD EPYC).", "Our DFT code, r²SCAN single point with band energies, 3 runs (14 atoms): from 8 s (100 k-points, bands at 4 k-points) to 13 s (36 k-points, bands at 32 k-points) on 4 vCPUs (AMD EPYC), summing to 32 s.", "Our DFT code, HSE06 single point with band energies (14 atoms, 25 k-points, bands at 9 k-points): 52 s on 16 vCPUs (AMD EPYC).", "Our DFT code, r²SCAN DFPT Γ-point phonons, permittivity and Born charges with their ground state (14 atoms, 36 k-points, further k-points of its own for the field's response): 56 s on 4 vCPUs (AMD EPYC 9R45).", "pydefect, finite-size charge corrections, 53 runs: 2 to 4 s each on 4 vCPUs, summing to 2.1 min.", "Its runs, timed or not, include those on the perfect crystal, and any on an element, but not those behind its hull of competing phases."]}}